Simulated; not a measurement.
{"formula": "Y3Ag4MnS8", "space_group": "C2/m", "property": "relaxed structure and formation energy", "method": {"name": "r²SCAN", "program": "dft", "known_error": "On compounds other than oxides and halides in our tests, it missed measured formation enthalpies by 0.06 eV per atom and volumes by 1.6% on average. Its competing phases and elements may have used any of our builds. Put on one zero, their energies agreed within 0.13 meV per atom in nine of ten, but about one magnetic run in fifty ended in another state."}, "notes": ["The hull is built from a list of measured and predicted phases of these elements, in the same method. Most of those were relaxed by a learned potential and then loosely by DFT, which in a few left the potential's cell as it was.", "In our tests the cohesive energies of 22 transition metals missed by 0.4 eV per atom on average, and a compound carries its elements' errors in proportion.", "A label such as Ag1 counts that element's sites, in the structure's order.", "Our list of phases has no other structure of this formula, so none was compared.", "r²SCAN can choose the wrong magnetic order, or give one to a crystal that really has none."], "caution": "Some of these results are doubtful; see the notes after them.", "structure": {"cell": {"a": 13.088, "b": 7.788, "c": 7.978, "beta": 124.53}, "sites": [["Ag", "2a", 0, 0, 0], ["Ag", "2b", 0, 0.5, 0], ["Ag", "4f", 0.25, 0.25, 0.5], ["Y", "2c", 0, 0, 0.5], ["Y", "4e", 0.25, 0.25, 0], ["Mn", "2d", 0, 0.5, 0.5], ["S", "4i", 0.2269, 0, 0.2166], ["S", "4i", 0.2509, 0, 0.763], ["S", "8j", 0.0028, 0.2804, 0.2898]], "relaxed_in": "r²SCAN", "before_relaxation": {"source": "a calculated one from the Alexandria database", "space_group": "C2/m", "cell": {"a": 13.271, "b": 7.785, "c": 8.987, "beta": 129.6}, "sites": [["Ag", "2a", 0, 0, 0], ["Ag", "2b", 0, 0.5, 0], ["Ag", "4f", 0.25, 0.25, 0.5], ["Y", "2c", 0, 0, 0.5], ["Y", "4e", 0.25, 0.25, 0], ["Mn", "2d", 0, 0.5, 0.5], ["S", "4i", 0.2322, 0, 0.1941], ["S", "4i", 0.2615, 0, 0.7977], ["S", "8j", 0.0139, 0.2801, 0.3234]]}}, "values": {"formation_energy_eV_per_atom": -1.276, "energy_above_hull_meV_per_atom": 55, "cohesive_energy_eV_per_atom": 4.44, "band_gap_eV": 0.16, "density_g_per_cm3": 5.0, "volume_Å3_per_atom": 20.94, "magnetic_order": "ferromagnetic", "kind_of_order_is_decided_in_this_method": true, "net_moment_μB_per_formula_unit": 4.0, "dimensions_of_bonding": 3, "is_polar": false, "nearest_neighbours_Å": {"Mn–S": 2.41, "Ag–S": 2.45, "Y–S": 2.72}, "neighbours": {"Ag1": "6 S (2 at 2.45 and 4 at 3.17 Å, the nearest two 180° apart)", "Ag2 and Ag3": "6 S at 2.68 to 2.87 Å [AgS₆ octahedron, angles 73 to 107°]", "Y1 and Y2": "6 S at 2.72 to 2.77 Å [YS₆ octahedron, angles 76 to 104°]", "Mn": "6 S (4 at 2.41 and 2 at 2.95 Å) [MnS₆ octahedron, uneven bonds]", "S1": "3 Ag (1 at 2.45 and 2 at 2.87 Å), 2 Y at 2.73 Å and 1 Mn at 2.95 Å", "S2": "3 Ag (1 at 2.69 and 2 at 2.86 Å) and 3 Y at 2.72 Å", "S3": "1 Mn at 2.41 Å, 3 Ag (1 at 2.68, 1 at 2.86 and 1 at 3.17 Å) and 2 Y at 2.77 Å"}, "shortest_distances_of_other_pairs_Å": {"Ag–Y": 3.81, "Ag–Mn": 3.81, "Ag–Ag": 3.89, "Y–Y": 3.89, "Y–Mn": 3.89}, "lowest_mixture_of_other_formulas": [{"formula": "YAgS2", "space_group": "Pnma", "share_of_atoms": 0.75, "formation_energy_eV_per_atom": -1.566, "structure_is_by_analogy": true}, {"formula": "AgMn2S4", "space_group": "Fd-3m", "share_of_atoms": 0.146, "formation_energy_eV_per_atom": -0.697, "structure_is_by_analogy": true}, {"formula": "Ag2S", "space_group": "Cmcm", "share_of_atoms": 0.062, "formation_energy_eV_per_atom": -0.125, "structure_is_from": "the Materials Project"}, {"formula": "MnS", "space_group": "F-43m", "share_of_atoms": 0.042, "formation_energy_eV_per_atom": -1.12, "structure_is_from": "the Materials Project"}], "energy_above_that_mixture_meV_per_atom": 55}, "notes_on_the_results": {"notes": ["DFT reaches this structure both by itself and after a learned potential has taken the relaxation's first steps. No distortion of lower symmetry was looked for, except any that an order of spins or orbitals brings, so the crystal may be unstable against one.", "Through its 6 S, Ag1 shares edges with 6 Ag and 6 Y, and corners with 6 Mn. Through their 6 S, Ag2 and Ag3 each share edges with 6 Ag, 4 Y and 2 Mn, and corners with 6 Y. Through its 6 S, each Y shares edges with 6 Ag, 4 Y and 2 Mn, and corners with 6 Ag. Through its 6 S, Mn shares edges with 6 Ag and 6 Y, and corners with 6 Ag.", "The formation energy is relative to fcc Ag, hcp Y (ferromagnetic in r²SCAN, unlike the real metal; the moments lower that metal by about 40 meV per Y atom), antiferromagnetic δ-Mn (lower in r²SCAN than its usual form) and orthorhombic S₈.", "The MnS in the mixture lies 45 meV per atom below its usual form, which is in space group Fm-3m (COD 9008675).", "The gap depends on the magnetic order: on the k-points of the final runs in r²SCAN, an order with opposed spins at +7.3 meV per Mn has a gap about 0.4 eV wider than the given order's.", "Whether the band gap is direct is left open, since the calculated cell is nearly 4 copies of a smaller one, whose bands it folds together.", "Calculated moments can open a gap as narrow as this crystal's in one that is really a metal, as r²SCAN's do in TaSe₂, though a real gap may also be wider."]}, "run_times": {"relaxation_and_ground_state": ["The learned potential PET-OMat, first guess at the structure, which DFT may not use (16 atoms): 9 s on 4 vCPUs (AMD EPYC).", "r²SCAN single point, 2 runs (16 atoms, 3×3×3 k-mesh, spin-polarised): 18 to 21 s each on 4 vCPUs (AMD EPYC).", "r²SCAN single point, 20 runs (spin-polarised): from 8 s (16 atoms, 60 k-points, light settings) to 75 s (64 atoms, 36 k-points) on 16 vCPUs (AMD EPYC), summing to 7.8 min.", "r²SCAN relaxation, 6 runs (spin-polarised): from 10 s (16 atoms, 3×3×3 k-mesh, 2 steps) to 62 s (32 atoms, 30 k-points, 9 steps) on 16 vCPUs (AMD EPYC), summing to 2.5 min.", "r²SCAN single point with band energies, 3 runs (16 atoms, 144 k-points, spin-polarised): from 21 s (bands at 45 k-points) to 34 s (bands at 134 k-points) on 16 vCPUs (AMD EPYC), summing to 77 s.", "Together these used 3.1 vCPU-hours."]}}